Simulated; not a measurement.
{"series": "Ions by the loss of L from Ni(CO)2L (L neutral), in the gas", "what_changes": "the ligand L", "about": "These values are gathered from the members' own records, and the series may have further members that aren't given here. A pair of members is compared in the methods that have both. The methods disagree on it if two put it in opposite orders, each by more than any stated margin, and it's otherwise too close to tell if one is within that margin. Signs are counted likewise. A percentage is null where the mean size is within the margin. Agreement between methods doesn't show that they're right.", "quantities": [{"quantity": "the threshold at 0 K of dissociative ionisation, in eV", "methods_and_checks": ["A threshold is the least energy that an electron has to bring for the parts at rest, with no barrier or resonance calculated, and a negative one means that the step gives out energy. Single points in PySCF, in a triple-zeta basis with diffuse functions (quadruple zeta for CCSD(T)), on ωB97X-D3(BJ) structures, with a shared spin–orbit shift and, unless the value is vertical, zero-point energy. A member may never have been made. Each ion has the lowest form that any start reached. Other isomers weren't searched for, and may lie lower. The check that follows covers only the members that are marked as within it. On 16 measured thresholds of dissociative ionisation (of halomethanes, three hydrides and three carbonyls), ωB97M-V is off by a mean of 0.25 eV (2.1%), which passes the limit of 3% that was set beforehand, as do its trends."], "members": [{"member": "e⁻ + Ni(C2H4)(CO)2 → Ni(CO)2⁺ + C2H4 + 2 e⁻ (L = C2H4, ethylene)", "note": "ωB97M-V is 0.78 eV from CCSD(T) for this value, so the main value is unsure. CCSD(T) is unsure, since its triples move it by 1.34 eV for this value.", "ωB97M-V": 8.58, "PBE0-D3(BJ)": 8.96, "r²SCAN-D4": 9.95, "B2GP-PLYP-D3(BJ)": 10.55, "CCSD(T)": 9.36}, {"member": "e⁻ + Ni(vtms)(CO)2 → Ni(CO)2⁺ + SiMe3(vinyl) + 2 e⁻ (L = vtms, vinyltrimethylsilane)", "note": "ωB97M-V lies 0.38 eV outside the other functionals' range for this value, so the main value is unsure. In smaller compounds of transition metals where it did so, CCSD(T) usually lay towards the others. The double hybrid lies 0.67 eV outside the other functionals' range for this value. Either side may be wrong, as where one determinant describes a species badly. Its own record has more doubts.", "ωB97M-V": 8.7, "PBE0-D3(BJ)": 9.07, "r²SCAN-D4": 10.07, "B2GP-PLYP-D3(BJ)": 10.74}, {"member": "e⁻ + Ni(C2Me2)(CO)2 → Ni(CO)2⁺ + MeC≡CMe + 2 e⁻ (L = C2Me2, 2-butyne)", "note": "ωB97M-V lies 0.41 eV outside the other functionals' range for this value, so the main value is unsure. In smaller compounds of transition metals where it did so, CCSD(T) usually lay towards the others.", "ωB97M-V": 8.71, "PBE0-D3(BJ)": 9.11, "r²SCAN-D4": 10.15, "B2GP-PLYP-D3(BJ)": 10.68}, {"member": "e⁻ + Ni(CO)3 → Ni(CO)2⁺ + CO + 2 e⁻ (L = CO, carbonyl)", "note": "ωB97M-V is 0.81 eV from CCSD(T) for this value, so the main value is unsure. CCSD(T) is unsure, since its triples move it by 1.41 eV for this value. Its own record has more doubts.", "ωB97M-V": 8.5, "PBE0-D3(BJ)": 8.96, "r²SCAN-D4": 10.02, "B2GP-PLYP-D3(BJ)": 10.71, "CCSD(T)": 9.31}, {"member": "e⁻ + Ni(CO)2(N2) → Ni(CO)2⁺ + N2 + 2 e⁻ (L = N2, dinitrogen)", "note": "ωB97M-V is 0.83 eV from CCSD(T) for this value, so the main value is unsure. CCSD(T) is unsure, since its triples move it by 1.41 eV for this value. Its own record has more doubts.", "ωB97M-V": 7.73, "PBE0-D3(BJ)": 8.14, "r²SCAN-D4": 9.19, "B2GP-PLYP-D3(BJ)": 9.91, "CCSD(T)": 8.56}, {"member": "e⁻ + Ni(CO)2(CNMe) → Ni(CO)2⁺ + CNMe + 2 e⁻ (L = CNMe, methyl isocyanide)", "note": "ωB97M-V is 0.89 eV from CCSD(T) for this value, so the main value is unsure. CCSD(T) is unsure, since its triples move it by 1.44 eV for this value. Its own record has more doubts.", "ωB97M-V": 8.65, "PBE0-D3(BJ)": 9.11, "r²SCAN-D4": 10.16, "B2GP-PLYP-D3(BJ)": 10.93, "CCSD(T)": 9.54}, {"member": "e⁻ + Ni(CO)2(PF3) → Ni(CO)2⁺ + PF3 + 2 e⁻ (L = PF3, trifluorophosphine)", "note": "ωB97M-V lies 0.36 eV outside the other functionals' range for this value, so the main value is unsure. In smaller compounds of transition metals where it did so, CCSD(T) usually lay towards the others. The double hybrid lies 0.74 eV outside the other functionals' range for this value. Either side may be wrong, as where one determinant describes a species badly.", "ωB97M-V": 8.46, "PBE0-D3(BJ)": 8.82, "r²SCAN-D4": 9.8, "B2GP-PLYP-D3(BJ)": 10.53}, {"member": "e⁻ + Ni(CO)2(PH3) → Ni(CO)2⁺ + PH3 + 2 e⁻ (L = PH3, phosphine)", "note": "ωB97M-V is 0.78 eV from CCSD(T) for this value, so the main value is unsure. CCSD(T) is unsure, since its triples move it by 1.37 eV for this value. Its own record has more doubts.", "ωB97M-V": 8.3, "PBE0-D3(BJ)": 8.69, "r²SCAN-D4": 9.64, "B2GP-PLYP-D3(BJ)": 10.46, "CCSD(T)": 9.08}, {"member": "e⁻ + Ni(CO)2(PMe3) → Ni(CO)2⁺ + PMe3 + 2 e⁻ (L = PMe3, trimethylphosphine)", "note": "ωB97M-V lies 0.42 eV outside the other functionals' range for this value, so the main value is unsure. In smaller compounds of transition metals where it did so, CCSD(T) usually lay towards the others. The double hybrid lies 0.84 eV outside the other functionals' range for this value. Either side may be wrong, as where one determinant describes a species badly.", "ωB97M-V": 8.69, "PBE0-D3(BJ)": 9.11, "r²SCAN-D4": 10.08, "B2GP-PLYP-D3(BJ)": 10.92}, {"member": "e⁻ + Ni(CO)2(NH3) → Ni(CO)2⁺ + NH3 + 2 e⁻ (L = NH3, ammine)", "note": "ωB97M-V is 0.84 eV from CCSD(T) for this value, so the main value is unsure. CCSD(T) is unsure, since its triples move it by 1.39 eV for this value. Its own record has more doubts.", "ωB97M-V": 8.1, "PBE0-D3(BJ)": 8.44, "r²SCAN-D4": 9.42, "B2GP-PLYP-D3(BJ)": 10.21, "CCSD(T)": 8.94}, {"member": "e⁻ + Ni(CO)2(NMe3) → Ni(CO)2⁺ + NMe3 + 2 e⁻ (L = NMe3, trimethylamine)", "note": "ωB97M-V lies 0.31 eV outside the other functionals' range for this value, so the main value is unsure. In smaller compounds of transition metals where it did so, CCSD(T) usually lay towards the others. The double hybrid lies 0.84 eV outside the other functionals' range for this value. Either side may be wrong, as where one determinant describes a species badly.", "ωB97M-V": 8.2, "PBE0-D3(BJ)": 8.52, "r²SCAN-D4": 9.55, "B2GP-PLYP-D3(BJ)": 10.38}, {"member": "e⁻ + Ni(CO)2(py) → Ni(CO)2⁺ + pyridine + 2 e⁻ (L = py, pyridine)", "note": "ωB97M-V lies 0.36 eV outside the other functionals' range for this value, so the main value is unsure. In smaller compounds of transition metals where it did so, CCSD(T) usually lay towards the others. The double hybrid lies 0.82 eV outside the other functionals' range for this value. Either side may be wrong, as where one determinant describes a species badly.", "ωB97M-V": 8.22, "PBE0-D3(BJ)": 8.58, "r²SCAN-D4": 9.62, "B2GP-PLYP-D3(BJ)": 10.44}, {"member": "e⁻ + Ni(CO)2(NCMe) → Ni(CO)2⁺ + MeCN + 2 e⁻ (L = NCMe, acetonitrile)", "note": "Ni(CO)2(NCMe) has 1 further Ni–C contact at a bonding distance (1.94 Å). The methods disagree on the form of Ni(CO)2(NCMe): another is lower in B2GP-PLYP-D3(BJ), by up to 0.22 eV. ωB97M-V is 0.80 eV from CCSD(T) for this value, so the main value is unsure. Its own record has more doubts.", "ωB97M-V": 8.17, "PBE0-D3(BJ)": 8.56, "r²SCAN-D4": 9.6, "B2GP-PLYP-D3(BJ)": 10.12, "CCSD(T)": 8.98}, {"member": "e⁻ + Ni(CO)2(OH2) → Ni(CO)2⁺ + H2O + 2 e⁻ (L = OH2, aqua)", "note": "ωB97M-V is 0.80 eV from CCSD(T) for this value, so the main value is unsure. CCSD(T) is unsure, since its triples move it by 1.37 eV for this value. Its own record has more doubts.", "ωB97M-V": 7.71, "PBE0-D3(BJ)": 8.0, "r²SCAN-D4": 9.0, "B2GP-PLYP-D3(BJ)": 9.78, "CCSD(T)": 8.51}, {"member": "e⁻ + Ni(CO)2(thf) → Ni(CO)2⁺ + THF + 2 e⁻ (L = thf, tetrahydrofuran)", "note": "The double hybrid lies 0.85 eV outside the other functionals' range for this value. Either side may be wrong, as where one determinant describes a species badly.", "ωB97M-V": 7.94, "PBE0-D3(BJ)": 8.24, "r²SCAN-D4": 9.26, "B2GP-PLYP-D3(BJ)": 10.12}, {"member": "e⁻ + Ni(CO)2(SMe2) → Ni(CO)2⁺ + Me2S + 2 e⁻ (L = SMe2, dimethyl sulfide)", "note": "ωB97M-V lies 0.39 eV outside the other functionals' range for this value, so the main value is unsure. In smaller compounds of transition metals where it did so, CCSD(T) usually lay towards the others. The double hybrid lies 0.81 eV outside the other functionals' range for this value. Either side may be wrong, as where one determinant describes a species badly.", "ωB97M-V": 8.29, "PBE0-D3(BJ)": 8.68, "r²SCAN-D4": 9.67, "B2GP-PLYP-D3(BJ)": 10.47}], "agreement": {"margin": 0.05, "all methods": {"on_each_member's_sign": {"agree": 16, "disagree": 0}, "on_each_pair's_order": {"agree": 99, "disagree": 5, "too_close_to_tell": 16}}, "PBE0-D3(BJ) against ωB97M-V": {"on_each_member's_sign": {"agree": 16, "disagree": 0}, "on_each_pair's_order": {"agree": 107, "disagree": 0, "too_close_to_tell": 13}, "mean_difference": 0.377, "mean_absolute_difference_as_percent_of_the_mean_size": 4.5, "mean_absolute_difference_in_changes_between_members_as_percent_of_their_mean_size": 14.9}, "r²SCAN-D4 against ωB97M-V": {"on_each_member's_sign": {"agree": 16, "disagree": 0}, "on_each_pair's_order": {"agree": 103, "disagree": 1, "too_close_to_tell": 16}, "mean_difference": 1.39, "mean_absolute_difference_as_percent_of_the_mean_size": 16.7, "mean_absolute_difference_in_changes_between_members_as_percent_of_their_mean_size": 20.3}, "B2GP-PLYP-D3(BJ) against ωB97M-V": {"on_each_member's_sign": {"agree": 16, "disagree": 0}, "on_each_pair's_order": {"agree": 100, "disagree": 3, "too_close_to_tell": 17}, "mean_difference": 2.12, "mean_absolute_difference_as_percent_of_the_mean_size": 25.6, "mean_absolute_difference_in_changes_between_members_as_percent_of_their_mean_size": 30.8}, "CCSD(T) against ωB97M-V": {"on_each_member's_sign": {"agree": 8, "disagree": 0}, "on_each_pair's_order": {"agree": 25, "disagree": 0, "too_close_to_tell": 3}, "mean_difference": 0.817, "mean_absolute_difference_as_percent_of_the_mean_size": 9.9, "mean_absolute_difference_in_changes_between_members_as_percent_of_their_mean_size": 9.5}}}, {"quantity": "the threshold at 0 K of dissociative attachment, with the electron on what remains, in eV", "methods_and_checks": ["A threshold is the least energy that an electron has to bring for the parts at rest, with no barrier or resonance calculated, and a negative one means that the step gives out energy. Single points in PySCF, in a triple-zeta basis with diffuse functions (quadruple zeta for CCSD(T)), on ωB97X-D3(BJ) structures, with a shared spin–orbit shift and, unless the value is vertical, zero-point energy. A member may never have been made. Each ion has the lowest form that any start reached. Other isomers weren't searched for, and may lie lower. Thresholds of attachment aren't checked against measurements."], "members": [{"member": "e⁻ + Ni(C2H4)(CO)2 → Ni(CO)2⁻ + C2H4 (L = C2H4, ethylene)", "note": "The double hybrid lies 1.96 eV outside the other functionals' range for this value. Either side may be wrong, as where one determinant describes a species badly. In the reference determinant of CCSD(T), Ni(CO)2⁻ is a mixture of spins (⟨S²⟩ is 1.10, against 0.75 for a pure doublet), which makes CCSD(T) and B2GP-PLYP-D3(BJ) less sure.", "ωB97M-V": 0.9, "PBE0-D3(BJ)": 0.79, "r²SCAN-D4": 0.87, "B2GP-PLYP-D3(BJ)": 2.86, "CCSD(T)": 1.11}, {"member": "e⁻ + Ni(vtms)(CO)2 → Ni(CO)2⁻ + SiMe3(vinyl) (L = vtms, vinyltrimethylsilane)", "note": "The double hybrid lies 2.04 eV outside the other functionals' range for this value. Either side may be wrong, as where one determinant describes a species badly. Its own record has more doubts.", "ωB97M-V": 1.01, "PBE0-D3(BJ)": 0.9, "r²SCAN-D4": 0.99, "B2GP-PLYP-D3(BJ)": 3.05}, {"member": "e⁻ + Ni(C2Me2)(CO)2 → Ni(CO)2⁻ + MeC≡CMe (L = C2Me2, 2-butyne)", "note": "The double hybrid lies 1.93 eV outside the other functionals' range for this value. Either side may be wrong, as where one determinant describes a species badly. In the reference determinant of B2GP-PLYP-D3(BJ), Ni(CO)2⁻ is a mixture of spins (⟨S²⟩ is 1.35, against 0.75 for a pure doublet), which makes B2GP-PLYP-D3(BJ) less sure.", "ωB97M-V": 1.02, "PBE0-D3(BJ)": 0.94, "r²SCAN-D4": 1.06, "B2GP-PLYP-D3(BJ)": 2.99}, {"member": "e⁻ + Ni(CO)3 → Ni(CO)2⁻ + CO (L = CO, carbonyl)", "note": "The double hybrid lies 2.09 eV outside the other functionals' range for this value. Either side may be wrong, as where one determinant describes a species badly. In the reference determinant of CCSD(T), Ni(CO)2⁻ is a mixture of spins (⟨S²⟩ is 1.10, against 0.75 for a pure doublet), which makes CCSD(T) and B2GP-PLYP-D3(BJ) less sure.", "ωB97M-V": 0.82, "PBE0-D3(BJ)": 0.78, "r²SCAN-D4": 0.93, "B2GP-PLYP-D3(BJ)": 3.02, "CCSD(T)": 1.06}, {"member": "e⁻ + Ni(CO)2(N2) → Ni(CO)2⁻ + N2 (L = N2, dinitrogen)", "note": "The double hybrid lies 2.11 eV outside the other functionals' range for this value. Either side may be wrong, as where one determinant describes a species badly. In the reference determinant of CCSD(T), Ni(CO)2⁻ is a mixture of spins (⟨S²⟩ is 1.10, against 0.75 for a pure doublet), which makes CCSD(T) and B2GP-PLYP-D3(BJ) less sure.", "ωB97M-V": 0.04, "PBE0-D3(BJ)": -0.03, "r²SCAN-D4": 0.1, "B2GP-PLYP-D3(BJ)": 2.22, "CCSD(T)": 0.31}, {"member": "e⁻ + Ni(CO)2(CNMe) → Ni(CO)2⁻ + CNMe (L = CNMe, methyl isocyanide)", "note": "The double hybrid lies 2.17 eV outside the other functionals' range for this value. Either side may be wrong, as where one determinant describes a species badly. In the reference determinant of CCSD(T), Ni(CO)2⁻ is a mixture of spins (⟨S²⟩ is 1.10, against 0.75 for a pure doublet), which makes CCSD(T) and B2GP-PLYP-D3(BJ) less sure.", "ωB97M-V": 0.97, "PBE0-D3(BJ)": 0.93, "r²SCAN-D4": 1.07, "B2GP-PLYP-D3(BJ)": 3.23, "CCSD(T)": 1.29}, {"member": "e⁻ + Ni(CO)2(PF3) → Ni(CO)2⁻ + PF3 (L = PF3, trifluorophosphine)", "note": "The double hybrid lies 2.06 eV outside the other functionals' range for this value. Either side may be wrong, as where one determinant describes a species badly. In the reference determinant of B2GP-PLYP-D3(BJ), Ni(CO)2⁻ is a mixture of spins (⟨S²⟩ is 1.35, against 0.75 for a pure doublet), which makes B2GP-PLYP-D3(BJ) less sure.", "ωB97M-V": 0.78, "PBE0-D3(BJ)": 0.65, "r²SCAN-D4": 0.71, "B2GP-PLYP-D3(BJ)": 2.84}, {"member": "e⁻ + Ni(CO)2(PH3) → Ni(CO)2⁻ + PH3 (L = PH3, phosphine)", "note": "The double hybrid lies 2.15 eV outside the other functionals' range for this value. Either side may be wrong, as where one determinant describes a species badly. In the reference determinant of CCSD(T), Ni(CO)2⁻ is a mixture of spins (⟨S²⟩ is 1.10, against 0.75 for a pure doublet), which makes CCSD(T) and B2GP-PLYP-D3(BJ) less sure.", "ωB97M-V": 0.62, "PBE0-D3(BJ)": 0.51, "r²SCAN-D4": 0.55, "B2GP-PLYP-D3(BJ)": 2.77, "CCSD(T)": 0.83}, {"member": "e⁻ + Ni(CO)2(PMe3) → Ni(CO)2⁻ + PMe3 (L = PMe3, trimethylphosphine)", "note": "The double hybrid lies 2.22 eV outside the other functionals' range for this value. Either side may be wrong, as where one determinant describes a species badly. In the reference determinant of B2GP-PLYP-D3(BJ), Ni(CO)2⁻ is a mixture of spins (⟨S²⟩ is 1.35, against 0.75 for a pure doublet), which makes B2GP-PLYP-D3(BJ) less sure.", "ωB97M-V": 1.01, "PBE0-D3(BJ)": 0.93, "r²SCAN-D4": 0.99, "B2GP-PLYP-D3(BJ)": 3.23}, {"member": "e⁻ + Ni(CO)2(NH3) → Ni(CO)2⁻ + NH3 (L = NH3, ammine)", "note": "The double hybrid lies 2.10 eV outside the other functionals' range for this value. Either side may be wrong, as where one determinant describes a species badly. In the reference determinant of CCSD(T), Ni(CO)2⁻ is a mixture of spins (⟨S²⟩ is 1.10, against 0.75 for a pure doublet), which makes CCSD(T) and B2GP-PLYP-D3(BJ) less sure.", "ωB97M-V": 0.42, "PBE0-D3(BJ)": 0.26, "r²SCAN-D4": 0.33, "B2GP-PLYP-D3(BJ)": 2.52, "CCSD(T)": 0.69}, {"member": "e⁻ + Ni(CO)2(NMe3) → Ni(CO)2⁻ + NMe3 (L = NMe3, trimethylamine)", "note": "The double hybrid lies 2.17 eV outside the other functionals' range for this value. Either side may be wrong, as where one determinant describes a species badly. In the reference determinant of B2GP-PLYP-D3(BJ), Ni(CO)2⁻ is a mixture of spins (⟨S²⟩ is 1.35, against 0.75 for a pure doublet), which makes B2GP-PLYP-D3(BJ) less sure.", "ωB97M-V": 0.52, "PBE0-D3(BJ)": 0.34, "r²SCAN-D4": 0.46, "B2GP-PLYP-D3(BJ)": 2.69}, {"member": "e⁻ + Ni(CO)2(py) → Ni(CO)2⁻ + pyridine (L = py, pyridine)", "note": "The double hybrid lies 2.21 eV outside the other functionals' range for this value. Either side may be wrong, as where one determinant describes a species badly. In the reference determinant of B2GP-PLYP-D3(BJ), Ni(CO)2⁻ is a mixture of spins (⟨S²⟩ is 1.35, against 0.75 for a pure doublet), which makes B2GP-PLYP-D3(BJ) less sure.", "ωB97M-V": 0.54, "PBE0-D3(BJ)": 0.4, "r²SCAN-D4": 0.54, "B2GP-PLYP-D3(BJ)": 2.75}, {"member": "e⁻ + Ni(CO)2(NCMe) → Ni(CO)2⁻ + MeCN (L = NCMe, acetonitrile)", "note": "Ni(CO)2(NCMe) has 1 further Ni–C contact at a bonding distance (1.94 Å). The methods disagree on the form of Ni(CO)2(NCMe): another is lower in B2GP-PLYP-D3(BJ), by up to 0.22 eV. The double hybrid lies 1.92 eV outside the other functionals' range for this value. Either side may be wrong, as where one determinant describes a species badly. Its own record has more doubts.", "ωB97M-V": 0.49, "PBE0-D3(BJ)": 0.38, "r²SCAN-D4": 0.51, "B2GP-PLYP-D3(BJ)": 2.43, "CCSD(T)": 0.72}, {"member": "e⁻ + Ni(CO)2(OH2) → Ni(CO)2⁻ + H2O (L = OH2, aqua)", "note": "The double hybrid lies 2.06 eV outside the other functionals' range for this value. Either side may be wrong, as where one determinant describes a species badly. In the reference determinant of CCSD(T), Ni(CO)2⁻ is a mixture of spins (⟨S²⟩ is 1.10, against 0.75 for a pure doublet), which makes CCSD(T) and B2GP-PLYP-D3(BJ) less sure.", "ωB97M-V": 0.03, "PBE0-D3(BJ)": -0.17, "r²SCAN-D4": -0.08, "B2GP-PLYP-D3(BJ)": 2.09, "CCSD(T)": 0.26}, {"member": "e⁻ + Ni(CO)2(thf) → Ni(CO)2⁻ + THF (L = thf, tetrahydrofuran)", "note": "The double hybrid lies 2.17 eV outside the other functionals' range for this value. Either side may be wrong, as where one determinant describes a species badly. In the reference determinant of B2GP-PLYP-D3(BJ), Ni(CO)2⁻ is a mixture of spins (⟨S²⟩ is 1.35, against 0.75 for a pure doublet), which makes B2GP-PLYP-D3(BJ) less sure.", "ωB97M-V": 0.26, "PBE0-D3(BJ)": 0.06, "r²SCAN-D4": 0.18, "B2GP-PLYP-D3(BJ)": 2.42}, {"member": "e⁻ + Ni(CO)2(SMe2) → Ni(CO)2⁻ + Me2S (L = SMe2, dimethyl sulfide)", "note": "The double hybrid lies 2.18 eV outside the other functionals' range for this value. Either side may be wrong, as where one determinant describes a species badly. In the reference determinant of B2GP-PLYP-D3(BJ), Ni(CO)2⁻ is a mixture of spins (⟨S²⟩ is 1.35, against 0.75 for a pure doublet), which makes B2GP-PLYP-D3(BJ) less sure.", "ωB97M-V": 0.6, "PBE0-D3(BJ)": 0.5, "r²SCAN-D4": 0.58, "B2GP-PLYP-D3(BJ)": 2.78}], "agreement": {"margin": 0.05, "all methods": {"on_each_member's_sign": {"agree": 14, "disagree": 1, "too_close_to_tell": 1}, "on_each_pair's_order": {"agree": 99, "disagree": 4, "too_close_to_tell": 17}}, "PBE0-D3(BJ) against ωB97M-V": {"on_each_member's_sign": {"agree": 14, "disagree": 0, "too_close_to_tell": 2}, "on_each_pair's_order": {"agree": 107, "disagree": 0, "too_close_to_tell": 13}, "mean_difference": -0.116, "mean_absolute_difference_as_percent_of_the_mean_size": 18.5, "mean_absolute_difference_in_changes_between_members_as_percent_of_their_mean_size": 15.3}, "r²SCAN-D4 against ωB97M-V": {"on_each_member's_sign": {"agree": 14, "disagree": 0, "too_close_to_tell": 2}, "on_each_pair's_order": {"agree": 104, "disagree": 1, "too_close_to_tell": 15}, "mean_difference": -0.015, "mean_absolute_difference_as_percent_of_the_mean_size": 9.0, "mean_absolute_difference_in_changes_between_members_as_percent_of_their_mean_size": 20.2}, "B2GP-PLYP-D3(BJ) against ωB97M-V": {"on_each_member's_sign": {"agree": 14, "disagree": 0, "too_close_to_tell": 2}, "on_each_pair's_order": {"agree": 100, "disagree": 2, "too_close_to_tell": 18}, "mean_difference": 2.12, "mean_absolute_difference_as_percent_of_the_mean_size": 337.6, "mean_absolute_difference_in_changes_between_members_as_percent_of_their_mean_size": 30.4}, "CCSD(T) against ωB97M-V": {"on_each_member's_sign": {"agree": 6, "disagree": 0, "too_close_to_tell": 2}, "on_each_pair's_order": {"agree": 25, "disagree": 0, "too_close_to_tell": 3}, "mean_difference": 0.248, "mean_absolute_difference_as_percent_of_the_mean_size": 46.2, "mean_absolute_difference_in_changes_between_members_as_percent_of_their_mean_size": 9.8}}}, {"quantity": "the threshold at 0 K of dissociative attachment, with the electron on what is lost, in eV", "methods_and_checks": ["A threshold is the least energy that an electron has to bring for the parts at rest, with no barrier or resonance calculated, and a negative one means that the step gives out energy. Single points in PySCF, in a triple-zeta basis with diffuse functions (quadruple zeta for CCSD(T)), on ωB97X-D3(BJ) structures, with a shared spin–orbit shift and, unless the value is vertical, zero-point energy. A member may never have been made. Each ion has the lowest form that any start reached. Other isomers weren't searched for, and may lie lower. Thresholds of attachment aren't checked against measurements."], "members": [{"member": "e⁻ + Ni(CO)2(CNMe) → Ni(CO)2 + CNMe⁻ (as loosely held pieces) (L = CNMe, methyl isocyanide)", "note": "CNMe⁻ has 1 stretched or broken N–C bond (3.40 Å). Without the long bond, its pieces are CN (Hirshfeld charge -0.92) and CH3 (Hirshfeld charge -0.08). So this value isn't comparable with an intact ion's.", "ωB97M-V": 1.66, "PBE0-D3(BJ)": 1.92, "r²SCAN-D4": 1.94, "B2GP-PLYP-D3(BJ)": 2.11, "CCSD(T)": 1.83}, {"member": "e⁻ + Ni(CO)2(PF3) → Ni(CO)2 + PF3⁻ (L = PF3, trifluorophosphine)", "ωB97M-V": 1.6, "PBE0-D3(BJ)": 1.53, "r²SCAN-D4": 1.66, "B2GP-PLYP-D3(BJ)": 1.88}], "agreement": {"margin": 0.05, "all methods": {"on_each_member's_sign": {"agree": 2, "disagree": 0}, "on_each_pair's_order": {"agree": 1, "disagree": 0}}, "PBE0-D3(BJ) against ωB97M-V": {"on_each_member's_sign": {"agree": 2, "disagree": 0}, "on_each_pair's_order": {"agree": 1, "disagree": 0}, "mean_difference": 0.095, "mean_absolute_difference_as_percent_of_the_mean_size": 10.1, "mean_absolute_difference_in_changes_between_members_as_percent_of_their_mean_size": 550.0}, "r²SCAN-D4 against ωB97M-V": {"on_each_member's_sign": {"agree": 2, "disagree": 0}, "on_each_pair's_order": {"agree": 1, "disagree": 0}, "mean_difference": 0.17, "mean_absolute_difference_as_percent_of_the_mean_size": 10.4, "mean_absolute_difference_in_changes_between_members_as_percent_of_their_mean_size": 366.7}, "B2GP-PLYP-D3(BJ) against ωB97M-V": {"on_each_member's_sign": {"agree": 2, "disagree": 0}, "on_each_pair's_order": {"agree": 1, "disagree": 0}, "mean_difference": 0.365, "mean_absolute_difference_as_percent_of_the_mean_size": 22.4, "mean_absolute_difference_in_changes_between_members_as_percent_of_their_mean_size": 283.3}}}]}